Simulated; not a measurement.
{"formula": "TiC", "space_group": "Fm-3m", "property": "the elastic constants, and the bulk, shear and Young's moduli, in HSE06", "method": {"name": "small strains in HSE06, starting from the crystal as relaxed in HSE06", "program": "dft", "run_in": "HSE06", "as_run": ["The DFT code strained the relaxed crystal in HSE06. Its stresses are corrected for a coarse k-mesh by runs of r²SCAN. r²SCAN has next to no gap there, so that correction is rough."], "in_general": "The crystal is relaxed in HSE06, with D3 dispersion if its ground state is in HSE06+D3 or has layers, chains or molecules, and strained slightly along each independent direction, in its magnetic order. Each cell's atoms are relaxed on a coarse k-mesh, and r²SCAN's change of stress on a fine one corrects for that, except in magnetic, correlated or nearly gapless insulators. The moduli are Hill's means at 0 K. The DFT code relaxes the crystal and each strained cell's atoms, and gives the stresses. Our own scripts combine them and fit the constants."}, "caution": "Some of these results are doubtful; see the notes after them.", "structure": {"cell": {"a": 4.305}, "sites": [["Ti", "4a", 0, 0, 0], ["C", "4b", 0.5, 0.5, 0.5]], "relaxed_in": "HSE06", "starting_structure": "a measured one from the Crystallography Open Database"}, "values": {"bulk_modulus_in_HSE06_in_GPa": 277, "shear_modulus_in_HSE06_in_GPa": 207, "Young's_modulus_in_HSE06_in_GPa": 496}, "notes_on_the_results": {"notes": ["The DFT code strained the relaxed crystal in HSE06. Its stresses are corrected for a coarse k-mesh by runs of r²SCAN. r²SCAN has next to no gap there, so that correction is rough.", "Elastic constants in GPa (atoms relaxed under strains of about 2%): C₁₁ = 556, C₁₂ = 138, C₄₄ = 205.", "A polycrystal, by Hill's mean: bulk modulus 277 GPa, shear modulus 207 GPa, Young's modulus 496 GPa, Poisson's ratio 0.20.", "With 3,375 k-points on the coarse mesh in place of 2,197, the bulk and shear moduli are 277 and 206 GPa, and single strains' stiffnesses move by up to 1%.", "Held at the hybrid's lattice and not its own, and with its atoms relaxed, r²SCAN gives a bulk modulus of 281 GPa and a shear modulus of 201 GPa."], "on_the_method": {"caveats": ["With 3,375 k-points on the coarse mesh in place of 2,197, the bulk and shear moduli are 277 and 206 GPa, and single strains' stiffnesses move by up to 1%."]}}, "run_times": {"this_calculation": ["r²SCAN relaxation in a fixed cell for the elastic constants (2 atoms, 27×27×27 k-mesh, 1 step): 3 s on 4 vCPUs (AMD EPYC).", "r²SCAN relaxation in a fixed cell for the elastic constants, 2 runs (2 atoms, 27×27×27 k-mesh, 1 step): 5 to 6 s each on 16 vCPUs (AMD EPYC).", "HSE06 relaxation in a fixed cell for the elastic constants, 2 runs (2 atoms, 13×13×13 k-mesh, 1 step): 61 to 65 s each on 16 vCPUs.", "r²SCAN single point for the elastic constants, 6 runs (2 atoms): from 2 s (13×13×13 k-mesh) to 9 s (27×27×27 k-mesh) on 4 vCPUs, summing to 27 s.", "HSE06 single point for the elastic constants, 2 runs (2 atoms, 15×15×15 k-mesh): 81 s to 3.3 min each on 16 vCPUs.", "Together these used 1.9 vCPU-hours."]}}